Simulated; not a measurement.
{"formula": "ZnSe", "space_group": "R3m", "property": "dielectric response", "method": {"name": "r²SCAN perturbation theory, at 0 K", "program": "dft", "known_error": "In our tests against measurements, in r²SCAN, electronic permittivities of main-group and closed-shell compounds were typically 4% too high (65 crystals), and static ones under 20 were 4% off (85, mostly measured at room temperature)."}, "notes": ["The indices and the reflectance, at normal incidence, hold well below the gap and above the vibrations, and the polarisability is by Clausius and Mossotti's relation. A single permittivity is a mean over directions, and the single index and the reflectance follow from the mean electronic permittivity. The principal indices are listed lowest first, and the birefringence is their spread.", "Tensors have x along a and y in the plane of a and b, and a Born tensor is that of the atom at its site's listed position, with a row for each direction of the field. An element's sites are numbered in the structure's order.", "The listed frequencies are harmonic, at Γ and transverse, with each degenerate set given once. Stability away from Γ wasn't calculated.", "The static permittivity is for a cell that keeps its shape, so it leaves out any part from a piezoelectric strain.", "The remaining notes are on the crystal's structure and ground state.", "The gap in r²SCAN is typically 20 to 30% too narrow, by our tests."], "caution": "Some of these results are doubtful; see the notes after them.", "values": {"static_permittivity": 9.34, "electronic_permittivity": 6.34, "ionic_permittivity": 3.0, "refractive_index": 2.52, "principal_refractive_indices": [2.515, 2.515, 2.526], "birefringence": 0.011, "reflectance_below_the_gap": 0.186, "electronic_polarisability_Å3_per_formula_unit": 6.96, "static_permittivity_tensor": [[9.23, 0, 0], [0, 9.23, 0], [0, 0, 9.56]], "electronic_permittivity_tensor": [[6.32, 0, 0], [0, 6.32, 0], [0, 0, 6.38]], "born_charges_e": [{"site": "Zn1", "mean": 2.05, "tensor": [[2.04, 0, 0], [0, 2.04, 0], [0, 0, 2.07]]}, {"site": "Zn2", "mean": 2.04, "tensor": [[2.01, 0, 0], [0, 2.01, 0], [0, 0, 2.09]]}, {"site": "Zn3", "mean": 2.02, "tensor": [[1.99, 0, 0], [0, 1.99, 0], [0, 0, 2.09]]}, {"site": "Se1", "mean": -2.04, "tensor": [[-2.0, 0, 0], [0, -2.0, 0], [0, 0, -2.11]]}, {"site": "Se2", "mean": -2.03, "tensor": [[-2.02, 0, 0], [0, -2.02, 0], [0, 0, -2.06]]}, {"site": "Se3", "mean": -2.04, "tensor": [[-2.01, 0, 0], [0, -2.01, 0], [0, 0, -2.08]]}], "infrared_active_frequencies_cm-1": [51, 51, 142, 143, 202, 203, 204, 205, 227, 228], "permittivity_that_each_adds": [0.0, 0.0, 0.0, 0.0, 0.0, 1.06, 0.52, 1.42, 0.0, 0.0], "other_optical_frequencies_cm-1": [], "highest_polar_longitudinal_frequency_cm-1": 249}, "measured": ["Measured on ZnSe (F-43m): electronic permittivity 5.75 (286 K).", "Measured on ZnSe (F-43m): electronic permittivity 5.9.", "Measured on ZnSe (F-43m): electronic permittivity 5.7.", "Measured on ZnSe (zinc blende, F-43m): highest zone-centre phonon 205 cm⁻¹ (powder, 300 K, Raman scattering).", "Measured on ZnSe (zincblende, F-43m): highest zone-centre phonon 207 cm⁻¹ (Raman scattering).", "Measured on ZnSe (phase not stated): refractive index 2.39 (single crystal, at 10600 nm, cubic).", "Measured on ZnSe (F-43m): refractive index 2.43 (IR window material).", "Measured on ZnSe (F-43m): refractive index 2.61 (at 600 nm, CVD material).", "Measured on ZnSe (phase not stated): static permittivity 9.1 (single crystal, low frequency, cubic).", "Measured on ZnSe (F-43m): static permittivity 9.2 (300 K).", "Measured on ZnSe (F-43m): static permittivity 9.1 (clamped).", "Measured on ZnSe (F-43m): zone-centre LO phonon 253 cm⁻¹ (Raman scattering).", "Measured on ZnSe (zincblende, F-43m): zone-centre LO phonon 250 cm⁻¹ (298 K)."], "structure": {"cell": {"a": 4.002, "c": 29.531}, "sites": [["Zn", "3a", 0, 0, 0], ["Zn", "3a", 0, 0, 0.2224], ["Zn", "3a", 0, 0, 0.4446], ["Se", "3a", 0, 0, 0.0833], ["Se", "3a", 0, 0, 0.3054], ["Se", "3a", 0, 0, 0.5279]], "relaxed_in": "r²SCAN", "starting_structure": "a calculated one from the Alexandria database"}, "ground_state": {"method": "r²SCAN", "program": "dft", "energy_above_hull_meV_per_atom": 0, "magnetic_order": "none"}, "notes_on_the_results": {"notes": ["The k-mesh may be coarse for the vibrations. It wasn't refined further, since a small error in their forces would change the static permittivity by under 4%.", "Of the 3.00 that the ions add to the mean permittivity, 1.42 comes from the vibration at 205 cm⁻¹ (kinetic energy 53% Zn and 47% Se), 1.06 from that at 203 cm⁻¹ (55% Zn and 45% Se) and 0.52 from that at 204 cm⁻¹ (51% Zn and 49% Se). The polar vibrations' mean frequency, weighted by what each adds and taken over inverse squares, is 205 cm⁻¹.", "The lowest optical vibration's kinetic energy is 50% Zn and 50% Se, and the highest one's 53% Se and 47% Zn."]}, "run_times": {"this_property": ["r²SCAN DFPT Γ-point phonons, permittivity and Born charges with their ground state (6 atoms, 121 k-points, 392-point k-mesh for the density and further k-points of its own for the field's response): 23 s on 16 vCPUs (AMD EPYC)."]}}